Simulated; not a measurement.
{"what": "The passage of one K atom through monolayer 1H-MoS₂ with O in place of both S atoms of one column.", "series": ["Metals through monolayer 1H-MoS₂ with O in place of both S atoms of one column (the metal changes)", "K through openings in monolayer 1H-MoS₂ (the opening changes)"], "method": "Plane-wave PAW DFT in our DFT code, with a smooth cutoff about 540 eV, Gaussian smearing of 0.01 eV, a dipole correction and a search for lower electronic states at each minimum and top. Structures, and every value that names no other method, are from r²SCAN+rVV10 on Γ alone, at its own lattice constant. The values of HSE06+rVV10, rev-vdW-DF2, RPBE are single points at those structures, and not their own minima or saddles. HSE06's rVV10 has our DFT code's own fitted damping. RPBE has no dispersion. Each value under energies includes the change that r²SCAN+rVV10 gave on a Γ-centred 3×3 k-mesh. The periodic cell is neutral, with one guest, and the sheet free-standing, with no substrate, metal film or field. Energies are static, with no zero-point or thermal terms, and with collinear spin and no spin–orbit coupling.", "search": "The learned potential PET-MAD-S 1.6 proposed the structures: it dropped the atom on up to ten spots of each face (or of one, where they're alike) and put it at 16 random places in the sheet, all within 2.4 Å of the defect's middle, and relaxed 7 ways through, of which 3 had their minima relaxed in DFT. The minima and tops given here were then relaxed in r²SCAN+rVV10, with every atom free and the cell fixed, the tops by a climbing elastic band. The atom was also dropped into the widest channel in r²SCAN+rVV10 itself. The path is the lowest over all those hops, which may be joined through copies by symmetry. Hops that looked far lower than the highest weren't climbed. No path was tried on which the atom stays behind in place of one of the sheet's, so a lower route may exist. The landings and the path were chosen on the coarser k-mesh. In choosing the deepest minimum, two more within 0.15 eV of the lowest were also compared on the finer one.", "lab_check": "The barriers are unchecked, as we found no measured one for a metal's passage through a known opening. Against related measurements, mostly on supported sheets or bulk crystals, r²SCAN+rVV10 missed two of our marks. Taking a top under the free atom's energy plus 0.3 eV as passable, it gave 4 of 5 reported outcomes (3 of them inferred with DFT's help), but not the only one that was blocked, Au at bilayer silica. For K on graphene it gave a binding 46% (0.46 eV) stronger, and a height just over 7% lower, than those on graphite, against marks of 25% and 7%. It met our marks on 6 bond lengths in graphene's holes (1.2% off on average; 4 are EXAFS fits of N-doped carbon powders) and on adatoms' sites and magnetism (5 of 6 right, but not Co's site).", "known_errors": "The search can miss a lower path or minimum. A second one, with other random starts and twice the effort, moved 5 of 58 random cases' barriers by over 0.1 eV: one down by 0.4 eV (53%), and four up by 8 to 14%. Another learned potential led DFT to a barrier over 0.1 eV lower in 2 of 27 (by 4 to 5%), and to such a deeper minimum in 1 of 28 (by 7% of its binding). Cells about twice as large moved 10 barriers by 0.05 eV on average (1.5% of their mean, but 45% of the smallest), and their binding energies by up to 7%, though the cases that depend most on the k-mesh weren't among them. In 4 cases VASP, on the same structures, differed by up to 0.02 eV in the barrier (at most 8%) and up to 0.13 eV in the binding energy (29% of that one).", "definitions": "A minimum counts if the guest has pulled none of the sheet's atoms from its place and lies within 3.2 Å of the defect's axis, or else only where no other was found. A landing is the lowest such one that an atom dropped from that side relaxed into, which can lie within the sheet, or at which the proposed paths stopped at over 2.1 Å from the middle on that side, if the way from there has the same top. A barrier is the path's top over that landing, so it leaves out the energy to get away again afterwards. The binding energy is the free atom's and the empty sheet's, less that of the deepest minimum that counts, which needn't lie on the path. A height is over the sheet's middle plane, as that lies about the atom. The solid metal is bcc K.", "empty_sheet": {"cell": "Mo27S52O2", "unstrained_lattice_constant_A": 3.172, "faces_are_alike": true, "widest_straight_channel_radius_to_the_nuclei_A": 1.77, "cell_moment_muB": {"r²SCAN+rVV10": 0.0, "HSE06+rVV10": 0.0, "rev-vdW-DF2": 0.0, "RPBE": 0.0}, "highest_filled_and_lowest_empty_level_from_the_upper_vacuum_eV": {"r²SCAN+rVV10": [-6.11, -4.48], "HSE06+rVV10": [-6.43, -4.36]}, "about": "This is the lowest form that was found from starts near the plain cut. One whose atoms have hopped to other sites could be lower.", "largest_move_as_the_opening_relaxed_A": 0.16}, "free_atom_moment_muB": {"r²SCAN+rVV10": 1.0, "HSE06+rVV10": 1.0, "rev-vdW-DF2": 1.0, "RPBE": 1.0}, "energies": {"barrier_from_above_eV": {"r²SCAN+rVV10": 9.48, "HSE06+rVV10": 8.83, "rev-vdW-DF2": 9.26, "RPBE": 9.76}, "binding_energy_eV": {"r²SCAN+rVV10": 2.39, "HSE06+rVV10": 2.37, "rev-vdW-DF2": 2.05, "RPBE": 1.59}, "top_over_the_free_atom_eV": {"r²SCAN+rVV10": 7.09, "HSE06+rVV10": 6.47, "rev-vdW-DF2": 7.21, "RPBE": 8.16}, "deepest_minimum_over_the_solid_metal_eV": {"r²SCAN+rVV10": -1.47}, "top_over_the_solid_metal_eV": {"r²SCAN+rVV10": 8.01}, "deepest_minimum_over_an_adatom_on_the_perfect_sheet_eV": {"r²SCAN+rVV10": -0.45, "HSE06+rVV10": -0.45, "rev-vdW-DF2": -0.44, "RPBE": -0.37}, "top_over_an_adatom_on_the_perfect_sheet_eV": {"r²SCAN+rVV10": 9.03, "HSE06+rVV10": 8.38, "rev-vdW-DF2": 8.82, "RPBE": 9.38}}, "agreement": {"barrier_from_above": "The 4 functionals span 0.93 eV (10% of r²SCAN+rVV10's value), and agree on the sign.", "binding_energy": "The 4 functionals span 0.80 eV (33% of r²SCAN+rVV10's value), and agree on the sign.", "top_over_the_free_atom": "The 4 functionals span 1.69 eV (24% of r²SCAN+rVV10's value), and agree on the sign."}, "rates": {"about": "log₁₀ of the passages a second of an atom at the upper landing, by Arrhenius's law with an assumed, and not calculated, attempt frequency of 10¹³ per second. It leaves out getting away on the far side, and the atom's leaving by easier ways.", "at_100_C": {"r²SCAN+rVV10": -115.0, "HSE06+rVV10": -106.3, "rev-vdW-DF2": -112.1, "RPBE": -118.8, "spread_in_decades": 12.6}, "at_400_C": {"r²SCAN+rVV10": -58.0, "HSE06+rVV10": -53.1, "rev-vdW-DF2": -56.3, "RPBE": -60.1, "spread_in_decades": 7.0}}, "landing_from_above": {"height_A": 3.59, "nearest_neighbours_A": {"O": [2.49]}, "guest_hirshfeld_moment_muB": 0.0, "guest_bader_charge_e": 0.92, "largest_move_of_a_sheet_atom_A": 0.02, "cell_moment_muB": {"r²SCAN+rVV10": 1.0, "HSE06+rVV10": 1.0, "rev-vdW-DF2": 1.0, "RPBE": 1.0}, "about_the_moments": "On the finer k-mesh r²SCAN+rVV10 gives the cell 0.56 μB, so these moments, and the splitting of any levels, come partly from the coarser one.", "highest_filled_and_lowest_empty_level_from_the_upper_vacuum_eV": {"r²SCAN+rVV10": [-3.67, -3.59], "HSE06+rVV10": [-3.78, -3.48]}}, "top_of_the_path": {"height_A": 0.0, "nearest_neighbours_A": {"O": [2.26, 2.26], "Mo": [2.31, 2.83, 2.85, 3.33, 3.34], "S": [2.98, 2.98, 2.99, 2.99]}, "guest_hirshfeld_moment_muB": 0.04, "guest_bader_charge_e": 0.67, "sheet_bonds_opened": ["Mo–O from 2.06 to 4.38 Å", "Mo–O from 2.06 to 4.38 Å"], "sheet_bonds_made": ["Mo–S from 4.10 to 2.47 Å", "Mo–S from 4.10 to 2.47 Å"], "largest_move_of_a_sheet_atom_A": 1.77, "cell_moment_muB": {"r²SCAN+rVV10": 1.0, "HSE06+rVV10": 1.0, "rev-vdW-DF2": 1.0, "RPBE": 1.0}, "highest_filled_and_lowest_empty_level_from_the_upper_vacuum_eV": {"r²SCAN+rVV10": [-5.52, -5.07], "HSE06+rVV10": [-5.86, -4.87]}, "energy_of_bending_the_sheet_alone_eV": 7.26}, "path": {"about": "From above to below, in r²SCAN+rVV10, without the finer mesh. Energies count from the landing from above, and the images' include the smearing's entropy.", "steps": [{"minimum_eV": 0.0, "height_A": 3.59, "nearest_neighbours_A": {"O": [2.49]}}, {"hop": "climbed", "top_eV": 9.55, "images_height_A": [3.59, 3.48, 3.01, 0.0, -1.86, -3.47, -3.54, -3.64, -3.59], "images_eV": [0.0, 0.21, 4.92, 9.55, 7.42, 4.42, 1.44, 0.02, 0.0], "images_cell_moment_muB": [1.0, 1.0, 1.0, 1.0, 1.0, 1.0, 1.0, 1.0, 1.0]}, {"minimum_eV": 0.0, "height_A": -3.59, "nearest_neighbours_A": {"O": [2.49]}}], "crosses_this_far_from_the_axis_A": 1.2, "higher_paths_tops_eV": [9.88, 11.35]}, "structures": {"about": "Cartesian positions in Å, from r²SCAN+rVV10, of the guest and of 24 of the sheet's atoms about its way.", "cell": [[14.276, 8.242, 0.0], [-14.276, 8.242, 0.0], [0.0, 0.0, 17.0]], "empty": ["Mo 3.14 -1.81 0.00", "Mo 1.46 0.84 0.00", "S 3.10 0.01 1.55", "S 3.10 0.01 -1.55", "S -4.75 2.74 1.56", "S -4.75 2.74 -1.56", "Mo -1.46 0.84 0.00", "O 0.00 0.00 1.17", "O 0.00 0.00 -1.17", "Mo -3.16 3.63 0.00", "S -1.56 2.68 1.55", "S -1.56 2.68 -1.55", "Mo 0.00 3.63 0.00", "S 1.56 2.68 1.55", "S 1.56 2.68 -1.55", "Mo -3.14 -1.81 0.00", "S -1.54 -2.69 1.55", "S -1.54 -2.69 -1.55", "Mo 0.00 -1.69 0.00", "S 1.54 -2.69 1.55", "S 1.54 -2.69 -1.55", "Mo -4.72 0.92 0.00", "S -3.10 0.01 1.55", "S -3.10 0.01 -1.55"], "landing_from_above": ["K -0.01 0.61 3.58", "Mo 3.14 -1.82 0.00", "Mo 1.47 0.84 -0.01", "S 3.10 0.01 1.55", "S 3.11 0.02 -1.55", "S -4.76 2.74 1.56", "S -4.76 2.74 -1.55", "Mo -1.47 0.84 -0.01", "O 0.00 -0.01 1.17", "O 0.00 -0.01 -1.17", "Mo -3.17 3.64 0.00", "S -1.56 2.68 1.54", "S -1.57 2.69 -1.55", "Mo 0.00 3.63 0.00", "S 1.56 2.68 1.54", "S 1.57 2.69 -1.55", "Mo -3.14 -1.82 0.00", "S -1.54 -2.70 1.55", "S -1.54 -2.70 -1.56", "Mo 0.00 -1.71 -0.01", "S 1.54 -2.70 1.55", "S 1.54 -2.70 -1.56", "Mo -4.73 0.92 0.00", "S -3.10 0.01 1.55", "S -3.11 0.02 -1.55"], "top_of_the_path": ["K -0.99 0.60 0.00", "Mo 3.35 -1.94 0.00", "Mo 1.84 0.59 0.00", "S 3.39 -0.13 1.60", "S 3.39 -0.13 -1.60", "S -4.70 2.72 1.50", "S -4.70 2.72 -1.50", "Mo -3.00 1.74 0.00", "O 0.65 -0.36 1.22", "O 0.65 -0.36 -1.22", "Mo -3.19 4.16 0.00", "S -1.69 3.04 1.57", "S -1.69 3.04 -1.57", "Mo -0.02 3.78 0.00", "S 1.49 2.55 1.50", "S 1.49 2.55 -1.50", "Mo -3.24 -1.87 0.00", "S -1.46 -2.60 1.51", "S -1.46 -2.60 -1.51", "Mo 0.35 -1.91 0.00", "S 1.79 -2.87 1.60", "S 1.79 -2.87 -1.60", "Mo -5.19 0.68 0.00", "S -3.45 -0.05 1.57", "S -3.45 -0.05 -1.57"]}, "run_times": ["relaxation with r²SCAN+rVV10 in our DFT code (3 atoms): 6 s on 8 vCPUs (AMD EPYC).", "starting structures, relaxed by the learned potential PET-MAD-S 1.6 (81 atoms): 46 s on 4 vCPUs (AMD EPYC).", "r²SCAN+rVV10 relaxations in our DFT code, with searches for lower electronic states, 12 runs (81 to 82 atoms): 117 to 3,525 s each on 16 vCPUs (AMD EPYC, Intel Xeon).", "a search for resting places and paths, by the learned potential PET-MAD-S 1.6 (82 atoms): 2,365 s on 8 vCPUs (AMD EPYC).", "r²SCAN+rVV10 climbing elastic band in our DFT code, with a search for lower electronic states at its top, 3 runs (82 atoms): 1,786 to 7,667 s each on 16 vCPUs (AMD EPYC, AMD EPYC 9755, Intel Xeon).", "single points in our DFT code, with searches for lower electronic states, by r²SCAN+rVV10, rev-vdW-DF2, RPBE, 6 runs (1 to 82 atoms): 37 to 3,526 s each on 16 vCPUs (AMD EPYC, Intel Xeon, Intel Xeon 6975P-C).", "HSE06+rVV10 single point in our DFT code, started from r²SCAN+rVV10's, with searches for lower electronic states, 2 runs (82 atoms): 69 to 118 s each on one H100.", "single points in our DFT code, with searches for lower electronic states, by r²SCAN+rVV10 (81 atoms): 178 s on 16 vCPUs (AMD EPYC).", "HSE06+rVV10 single point in our DFT code, started from r²SCAN+rVV10's, with searches for lower electronic states, 2 runs (1 to 81 atoms): 16 to 44 s each on one H200.", "r²SCAN+rVV10 relaxation of the solid metal in our DFT code (1 atoms): 11 s on 8 vCPUs (AMD EPYC)."]}